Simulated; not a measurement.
{"formula": "Ca6GaN5", "space_group": "P6_3/mcm", "property": "infrared spectrum", "method": {"name": "r²SCAN, from the harmonic vibrations at Γ and the Born charges", "program": "dft", "known_error": "In our tests of r²SCAN on 200 measured infrared and Raman lines of 41 crystals, half of the frequencies were within 1.6% and nine in ten within 7%, soft ones worst, but no intensity was compared with a measurement."}, "notes": ["Only a few kinds of bond are examined in naming a mode's motion, so it may also stretch others.", "The lines are at their harmonic, transverse frequencies. Stability away from Γ wasn't calculated. Intensities are areas, averaged over directions and for a mole of the formula as it's written. A relative one has the largest as 100, and is null where symmetry forbids the line. Brackets give the direction of the field that is absorbed. Only the main shares of the kinetic energy are given."], "caution": "Some of these results are doubtful; see the notes after them.", "structure": {"cell": {"a": 6.287, "c": 12.131}, "sites": [["Ca", "12k", 0.4099, 0, 0.1228], ["Ga", "2a", 0, 0, 0.25], ["N", "4d", "1/3", "2/3", 0], ["N", "6g", 0.7036, 0, 0.25]], "relaxed_in": "r²SCAN", "starting_structure": "a calculated one from the Materials Project"}, "values": {"infrared_active_lines": 10, "strongest_line_cm-1": 664, "its_intensity_km_per_mol": 2337, "total_intensity_km_per_mol": 10223, "highest_polar_longitudinal_frequency_cm-1": 716, "lines": [{"frequency_cm-1": 53, "symmetry": "E2u", "relative_intensity": null, "raman_active": false, "kinetic_energy": "Ca 84%, N 16%"}, {"frequency_cm-1": 88, "symmetry": "E2g", "relative_intensity": null, "raman_active": true, "kinetic_energy": "Ca 47%, Ga 34%, N 18%"}, {"frequency_cm-1": 116, "symmetry": "E1g", "relative_intensity": null, "raman_active": true, "kinetic_energy": "Ca 87%"}, {"frequency_cm-1": 129, "symmetry": "A2u (∥ c)", "relative_intensity": 0, "raman_active": false, "kinetic_energy": "Ca 67%, Ga 30%"}, {"frequency_cm-1": 131, "symmetry": "E2u", "relative_intensity": null, "raman_active": false, "kinetic_energy": "Ca 94%"}, {"frequency_cm-1": 131, "symmetry": "B2g", "relative_intensity": null, "raman_active": false, "kinetic_energy": "Ga 70%, Ca 30%"}, {"frequency_cm-1": 160, "symmetry": "B2g", "relative_intensity": null, "raman_active": false, "kinetic_energy": "Ca 72%, Ga 15%"}, {"frequency_cm-1": 164, "symmetry": "E1u (⊥ c)", "relative_intensity": 29, "raman_active": false, "kinetic_energy": "Ca 39%, Ga 38%, N 23%", "motion": "shifts GaN₃ groups"}, {"frequency_cm-1": 176, "symmetry": "E2g", "relative_intensity": null, "raman_active": true, "kinetic_energy": "Ca 71%, Ga 18%"}, {"frequency_cm-1": 181, "symmetry": "A2g", "relative_intensity": null, "raman_active": false, "kinetic_energy": "N 75%, Ca 25%", "motion": "turns GaN₃ groups"}, {"frequency_cm-1": 183, "symmetry": "E1g", "relative_intensity": null, "raman_active": true, "kinetic_energy": "Ca 88%"}, {"frequency_cm-1": 185, "symmetry": "B1u", "relative_intensity": null, "raman_active": false, "kinetic_energy": "Ca 99%"}, {"frequency_cm-1": 187, "symmetry": "A2u (∥ c)", "relative_intensity": 17, "raman_active": false, "kinetic_energy": "Ca 49%, Ga 46%"}, {"frequency_cm-1": 194, "symmetry": "B2u", "relative_intensity": null, "raman_active": false, "kinetic_energy": "N 82%, Ca 18%", "motion": "turns GaN₃ groups"}, {"frequency_cm-1": 194, "symmetry": "A1g", "relative_intensity": null, "raman_active": true, "kinetic_energy": "Ca 100%"}, {"frequency_cm-1": 206, "symmetry": "E1u (⊥ c)", "relative_intensity": 15, "raman_active": false, "kinetic_energy": "Ca 82%, N 16%"}, {"frequency_cm-1": 216, "symmetry": "B1u", "relative_intensity": null, "raman_active": false, "kinetic_energy": "Ca 85%, N 15%"}, {"frequency_cm-1": 232, "symmetry": "E1g", "relative_intensity": null, "raman_active": true, "kinetic_energy": "Ca 81%, N 19%"}, {"frequency_cm-1": 244, "symmetry": "E2g", "relative_intensity": null, "raman_active": true, "kinetic_energy": "N 51%, Ca 49%"}, {"frequency_cm-1": 245, "symmetry": "E2u", "relative_intensity": null, "raman_active": false, "kinetic_energy": "Ca 91%"}, {"frequency_cm-1": 258, "symmetry": "E2g", "relative_intensity": null, "raman_active": true, "kinetic_energy": "Ca 90%"}, {"frequency_cm-1": 263, "symmetry": "B1g", "relative_intensity": null, "raman_active": false, "kinetic_energy": "Ca 97%"}, {"frequency_cm-1": 268, "symmetry": "B2g", "relative_intensity": null, "raman_active": false, "kinetic_energy": "Ca 76%"}, {"frequency_cm-1": 269, "symmetry": "E1u (⊥ c)", "relative_intensity": 32, "raman_active": false, "kinetic_energy": "Ca 70%, N 30%"}, {"frequency_cm-1": 273, "symmetry": "E2u", "relative_intensity": null, "raman_active": false, "kinetic_energy": "N 80%, Ca 20%", "motion": "turns GaN₃ groups"}, {"frequency_cm-1": 281, "symmetry": "E1g", "relative_intensity": null, "raman_active": true, "kinetic_energy": "N 57%, Ca 43%", "motion": "turns GaN₃ groups"}, {"frequency_cm-1": 301, "symmetry": "A1u", "relative_intensity": null, "raman_active": false, "kinetic_energy": "Ca 100%"}, {"frequency_cm-1": 309, "symmetry": "A2g", "relative_intensity": null, "raman_active": false, "kinetic_energy": "Ca 73%, N 27%"}, {"frequency_cm-1": 315, "symmetry": "A2u (∥ c)", "relative_intensity": 92, "raman_active": false, "kinetic_energy": "N 76%, Ca 19%", "motion": "bends GaN₃ groups"}, {"frequency_cm-1": 315, "symmetry": "E1u (⊥ c)", "relative_intensity": 87, "raman_active": false, "kinetic_energy": "N 52%, Ca 28%, Ga 20%"}, {"frequency_cm-1": 329, "symmetry": "E2g", "relative_intensity": null, "raman_active": true, "kinetic_energy": "Ca 40%, N 37%, Ga 24%"}, {"frequency_cm-1": 337, "symmetry": "B2u", "relative_intensity": null, "raman_active": false, "kinetic_energy": "Ca 82%, N 18%"}, {"frequency_cm-1": 340, "symmetry": "A1g", "relative_intensity": null, "raman_active": true, "kinetic_energy": "Ca 99%"}, {"frequency_cm-1": 357, "symmetry": "E2u", "relative_intensity": null, "raman_active": false, "kinetic_energy": "N 89%"}, {"frequency_cm-1": 363, "symmetry": "B1g", "relative_intensity": null, "raman_active": false, "kinetic_energy": "N 97%"}, {"frequency_cm-1": 364, "symmetry": "A2g", "relative_intensity": null, "raman_active": false, "kinetic_energy": "N 98%"}, {"frequency_cm-1": 373, "symmetry": "E1u (⊥ c)", "relative_intensity": 44, "raman_active": false, "kinetic_energy": "N 74%, Ca 17%"}, {"frequency_cm-1": 427, "symmetry": "E1g", "relative_intensity": null, "raman_active": true, "kinetic_energy": "N 100%"}, {"frequency_cm-1": 428, "symmetry": "E2g", "relative_intensity": null, "raman_active": true, "kinetic_energy": "N 94%"}, {"frequency_cm-1": 440, "symmetry": "B2g", "relative_intensity": null, "raman_active": false, "kinetic_energy": "N 78%, Ca 22%"}, {"frequency_cm-1": 482, "symmetry": "A2u (∥ c)", "relative_intensity": 20, "raman_active": false, "kinetic_energy": "N 97%"}, {"frequency_cm-1": 552, "symmetry": "B1u", "relative_intensity": null, "raman_active": false, "kinetic_energy": "N 85%, Ca 15%"}, {"frequency_cm-1": 664, "symmetry": "E1u (⊥ c)", "relative_intensity": 100, "raman_active": false, "kinetic_energy": "N 87%", "motion": "stretches Ga–N antisymmetrically"}, {"frequency_cm-1": 665, "symmetry": "E2g", "relative_intensity": null, "raman_active": true, "kinetic_energy": "N 87%", "motion": "stretches Ga–N antisymmetrically"}, {"frequency_cm-1": 714, "symmetry": "B1u", "relative_intensity": null, "raman_active": false, "kinetic_energy": "N 99%", "motion": "stretches Ga–N symmetrically"}, {"frequency_cm-1": 714, "symmetry": "A1g", "relative_intensity": null, "raman_active": true, "kinetic_energy": "N 99%", "motion": "stretches Ga–N symmetrically"}]}, "ground_state": {"method": "r²SCAN", "program": "dft", "energy_above_hull_meV_per_atom": 0, "magnetic_order": "none"}, "notes_on_the_results": {"notes": ["By symmetry, the optical modes are 3A1g + 5E1g + 7E2g, seen in Raman spectra alone; 4A2u + 6E1u, seen in infrared spectra alone; and A1u + 3A2g + 2B1g + 4B1u + 4B2g + 2B2u + 5E2u, seen in neither.", "The second strongest line, at 315 cm⁻¹, is 92% as strong as the strongest, so a small error could make them change places.", "The Born charges, as means over directions and each element's atoms, are 2.04 for Ca, 1.60 for Ga and −2.77 for N. A line's dipole needn't follow from the mean Born charges, since their principal values run from −0.39 to 2.60 for Ga and from −3.35 to −2.16 for N.", "The remaining notes are on the crystal's structure and ground state.", "At its size, the gap in r²SCAN is typically 20 to 40% too narrow, by our tests, and can be under half the real one."]}, "run_times": {"this_property": ["r²SCAN DFPT Γ-point phonons, permittivity and Born charges with their ground state (24 atoms, 75 k-points, further k-points of its own for the field's response): 82 s on 16 vCPUs (AMD EPYC)."]}}